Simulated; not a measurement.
{"material": "MgY on Si(110)", "family": "metallic compounds on silicon and germanium", "design": {"semiconductor": "Si", "face": "(110)", "contact": "MgY"}, "name": "MgY on Si(110)", "semiconductor": "Si", "semiconductor_face": "(110)", "contact": "MgY", "contact_structure": "relaxed from COD 1539461", "contact_space_group": "Pm-3m", "spin": "none, so any magnetic order is left out", "terminating_element": null, "segregated_element": null, "method": "Periodic cells of alternating semiconductor and contact, each with two interfaces and its own orientation of the contact, which takes the strain. The learned potential PET-MAD chose each cell's endings and arrangement. Our DFT code then relaxed all but the semiconductor's middle in r²SCAN (PAW, 480 eV). A barrier joins r²SCAN's Fermi level to the bulk's HSE06 band edges through the electrostatic potential in that middle, with spin–orbit coupling in the valence edge. It and the interface energy are means of the cell's two interfaces. The interface energy is against the bulk semiconductor and the strained contact, whose strain energy is the learned potential's, at the chemical potentials given, which are in the middle of any range that is left free, and against the pure element for any added atoms. That with no reservoir has each cell at the potentials that favour it least, of those that the two crystals allow. A relaxation has settled once its forces are under 0.12 eV/Å and the next step promises under 0.03 eV, or once they are under 0.35 eV/Å and two steps have gained under 0.03 eV.", "check_against_measurements": {"summary": "This method failed its comparison with measurements on such contacts. Against published barriers of 12 compound contacts on Si and Ge, half of them sputtered nitrides and most with one reading, it was 0.30 eV off (root mean square). The difference between two contacts was 0.36 eV off, which is worse than the 0.26 eV of predicting none, and had the right sign in only 7 of 18 pairs that differ by 0.2 eV or more. Three of the nitrides, including the worst miss, had an amorphous layer at the interface, which the calculation lacks, but it fails without them too. SiGe and interface energies are unchecked. So these values are this method's, and aren't known to be a real contact's.", "properties": {}}, "notes": ["every interface is clean and at 0 K; the search lets the outer 3 to 4 Å of each crystal mix, which for a reactive metal can take up most or all of the contact, as that may be only 11 Å thick", "the search is short and can miss the lowest arrangement, and the barriers have no image lowering or band bending", "the k-mesh is shifted to leave out the zone's centre, so states at a band's very edge aren't sampled; a negative barrier means that the Fermi level lies in the band, and its size is rough", "VASP supplied the band edges' small steps from the k-mesh to the true extrema, and the spin–orbit shift"], "caution": "Some of these results are doubtful; see the notes after them.", "electron_barrier_eV": 0.43, "hole_barrier_eV": 0.69, "hse06_band_gap_eV": 1.12, "interface_energy_J_per_m2": -0.88, "interface_energy_with_no_reservoir_J_per_m2": -0.77, "values_are": "means over the cells", "cells_without_a_result": 0, "barrier_standard_error_eV": 0.12, "barrier_standard_error_is": "from the difference between a cell's two interfaces", "chemical_potentials_against_the_elements_eV": {"Si": 0.0, "Mg": -0.13, "Y": -0.13}, "cells": [{"contact_face": "(110)", "contact_strains_percent": [0.8, 0.8], "area_angstrom2": 41.8, "formula": "Mg10Si56Y14", "electron_barrier_eV": 0.55, "hole_barrier_eV": 0.57, "interface_energy_J_per_m2": -0.97, "rough_electron_barriers_at_the_semiconductors_upper_and_lower_faces_from_the_field_in_its_middle_eV": [0.79, 0.3], "k_mesh": [4, 4, 1], "largest_force_eV_per_angstrom": 0.056, "relaxation_settled": true, "thickest_mixed_layer_angstrom": 1.8, "contact_atoms": 24, "contact_atoms_over_3.6_angstrom_from_the_semiconductors": 12, "structure_from_the_learned_potential": {"lattice_angstrom": [[3.846, 5.44, 0.0], [-3.846, 5.44, 0.0], [1.574, 3.212, 42.444]], "species": ["Y", "Y", "Mg", "Mg", "Mg", "Mg", "Y", "Y", "Si", "Si", "Si", "Si", "Y", "Y", "Si", "Si", "Si", "Si", "Si", "Si", "Si", "Si", "Si", "Si", "Si", "Si", "Si", "Si", "Si", "Si", "Si", "Si", "Si", "Si", "Si", "Si", "Si", "Si", "Si", "Si", "Si", "Si", "Si", "Si", "Si", "Si", "Si", "Si", "Si", "Si", "Si", "Si", "Si", "Si", "Si", "Si", "Si", "Si", "Si", "Si", "Si", "Si", "Y", "Y", "Si", "Si", "Si", "Si", "Y", "Mg", "Mg", "Y", "Y", "Y", "Mg", "Mg", "Y", "Y", "Mg", "Mg"], "cartesian_positions_angstrom": [[0.02, 6.84, -19.406], [0.016, 1.393, -19.41], [-1.895, 4.116, -18.964], [1.936, 4.112, -18.989], [1.946, 6.884, -16.813], [-1.904, 6.881, -16.814], [0.022, 4.172, -16.175], [0.018, 9.611, -16.179], [0.02, 1.421, -14.871], [0.021, 6.861, -14.872], [-1.901, 2.822, -14.304], [1.946, 2.821, -14.305], [-1.903, 5.512, -13.134], [1.944, 5.511, -13.135], [-1.901, 8.151, -11.686], [1.945, 8.151, -11.686], [0.022, 9.502, -11.494], [0.022, 4.061, -11.495], [1.934, 6.801, -9.671], [-1.912, 6.801, -9.67], [0.011, 10.871, -9.603], [0.011, 5.43, -9.604], [-1.916, 8.166, -7.724], [-1.916, 2.727, -7.724], [0.008, 9.528, -7.676], [0.008, 4.088, -7.676], [-1.92, 6.804, -5.784], [1.927, 6.804, -5.784], [-3.844, 5.447, -5.762], [0.003, 5.446, -5.762], [0.0, 9.519, -3.846], [0.0, 4.08, -3.846], [1.923, 2.72, -3.846], [-1.923, 2.72, -3.846], [-1.923, 6.8, -1.923], [1.923, 6.8, -1.923], [-3.846, 5.44, -1.923], [0.0, 5.44, -1.923], [0.0, 9.519, 0.0], [0.0, 4.08, 0.0], [-1.923, 8.159, 0.0], [-1.923, 2.72, 0.0], [-1.923, 6.8, 1.923], [1.923, 6.8, 1.923], [-3.846, 5.44, 1.923], [0.0, 5.44, 1.923], [0.0, 9.519, 3.846], [0.0, 4.08, 3.846], [-1.923, 8.159, 3.846], [-1.923, 2.72, 3.846], [-1.925, 6.799, 5.766], [1.917, 6.803, 5.804], [-3.848, 5.444, 5.762], [-0.008, 5.437, 5.769], [-0.014, 4.083, 7.698], [-0.002, 9.543, 7.692], [1.921, 2.733, 7.681], [1.909, 8.167, 7.751], [-0.042, 5.388, 9.643], [-3.792, 5.412, 9.648], [1.898, 6.718, 9.657], [-1.912, 6.934, 9.669], [2.01, 4.011, 11.537], [-1.883, 5.13, 11.923], [1.709, 7.415, 11.98], [-0.264, 3.03, 13.04], [3.398, 6.122, 13.109], [-0.316, 7.447, 13.189], [-2.396, 7.237, 15.059], [-0.41, 9.806, 15.03], [-0.234, 4.772, 15.04], [1.764, 7.378, 15.186], [-2.267, 4.608, 17.796], [1.589, 4.606, 17.809], [-0.355, 7.323, 17.826], [-0.301, 1.894, 17.968], [1.556, 7.327, 20.597], [-2.217, 7.33, 20.614], [-0.335, 4.573, 20.397], [-0.323, 10.084, 20.404]]}, "structure_relaxed_in_r2scan": {"lattice_angstrom": [[3.846, 5.44, 0.0], [-3.846, 5.44, 0.0], [1.547, 3.228, 42.463]], "species": ["Y", "Y", "Mg", "Mg", "Mg", "Mg", "Y", "Y", "Si", "Si", "Si", "Si", "Y", "Y", "Si", "Si", "Si", "Si", "Si", "Si", "Si", "Si", "Si", "Si", "Si", "Si", "Si", "Si", "Si", "Si", "Si", "Si", "Si", "Si", "Si", "Si", "Si", "Si", "Si", "Si", "Si", "Si", "Si", "Si", "Si", "Si", "Si", "Si", "Si", "Si", "Si", "Si", "Si", "Si", "Si", "Si", "Si", "Si", "Si", "Si", "Si", "Si", "Y", "Y", "Si", "Si", "Si", "Si", "Y", "Mg", "Mg", "Y", "Y", "Y", "Mg", "Mg", "Y", "Y", "Mg", "Mg"], "cartesian_positions_angstrom": [[0.015, 6.793, -19.429], [0.01, 1.377, -19.427], [-1.91, 4.081, -19.031], [1.943, 4.077, -19.052], [1.941, 6.844, -16.786], [-1.908, 6.841, -16.786], [0.017, 4.119, -16.131], [0.018, 9.559, -16.13], [0.016, 1.4, -14.87], [0.018, 6.84, -14.871], [-1.906, 2.743, -14.273], [1.94, 2.743, -14.271], [-1.908, 5.464, -13.12], [1.938, 5.465, -13.114], [-1.906, 8.176, -11.682], [1.94, 8.177, -11.684], [0.016, 9.515, -11.464], [0.015, 4.075, -11.464], [1.934, 6.82, -9.674], [-1.912, 6.82, -9.673], [0.011, 10.892, -9.587], [0.011, 5.453, -9.587], [-1.916, 8.184, -7.727], [-1.915, 2.744, -7.727], [0.008, 9.544, -7.666], [0.008, 4.104, -7.666], [-1.92, 6.815, -5.787], [1.927, 6.814, -5.787], [-3.843, 5.45, -5.754], [0.004, 5.451, -5.754], [0.0, 9.519, -3.846], [0.0, 4.08, -3.846], [1.923, 2.72, -3.846], [-1.923, 2.72, -3.846], [-1.923, 6.8, -1.923], [1.923, 6.8, -1.923], [-3.846, 5.44, -1.923], [0.0, 5.44, -1.923], [0.0, 9.519, 0.0], [0.0, 4.08, 0.0], [-1.923, 8.159, 0.0], [-1.923, 2.72, 0.0], [-1.923, 6.8, 1.923], [1.923, 6.8, 1.923], [-3.846, 5.44, 1.923], [0.0, 5.44, 1.923], [0.0, 9.519, 3.846], [0.0, 4.08, 3.846], [-1.923, 8.159, 3.846], [-1.923, 2.72, 3.846], [-1.915, 6.796, 5.757], [1.926, 6.802, 5.798], [-3.838, 5.44, 5.758], [0.002, 5.433, 5.768], [0.007, 4.077, 7.688], [0.007, 9.544, 7.685], [1.938, 2.727, 7.662], [1.926, 8.174, 7.737], [-0.016, 5.394, 9.631], [-3.772, 5.402, 9.65], [1.918, 6.737, 9.659], [-1.897, 6.929, 9.652], [2.014, 3.984, 11.442], [-1.867, 5.137, 11.89], [1.696, 7.401, 11.97], [-0.266, 3.025, 13.017], [3.404, 6.122, 13.086], [-0.319, 7.451, 13.184], [-2.358, 7.273, 15.033], [-0.404, 9.851, 15.049], [-0.294, 4.753, 15.068], [1.751, 7.386, 15.154], [-2.291, 4.623, 17.814], [1.557, 4.604, 17.814], [-0.374, 7.332, 17.846], [-0.331, 1.901, 17.912], [1.547, 7.323, 20.589], [-2.246, 7.32, 20.626], [-0.356, 4.598, 20.444], [-0.361, 10.05, 20.451]]}}, {"contact_face": "(100)", "contact_strains_percent": [0.8, -5.0], "area_angstrom2": 83.7, "formula": "Mg18Si97Y26", "electron_barrier_eV": 0.41, "hole_barrier_eV": 0.71, "interface_energy_J_per_m2": -0.82, "rough_electron_barriers_at_the_semiconductors_upper_and_lower_faces_from_the_field_in_its_middle_eV": [0.21, 0.61], "k_mesh": [6, 2, 1], "largest_force_eV_per_angstrom": 0.067, "relaxation_settled": true, "thickest_mixed_layer_angstrom": 5.8, "contact_atoms": 44, "contact_atoms_over_3.6_angstrom_from_the_semiconductors": 12, "structure_from_the_learned_potential": {"lattice_angstrom": [[0.0, 5.44, 0.0], [-15.386, 0.0, 0.0], [3.758, -2.506, 36.767]], "species": ["Si", "Mg", "Mg", "Mg", "Mg", "Mg", "Mg", "Y", "Y", "Y", "Y", "Y", "Si", "Si", "Si", "Si", "Si", "Si", "Si", "Si", "Si", "Si", "Y", "Y", "Y", "Si", "Si", "Si", "Si", "Si", "Si", "Si", "Si", "Si", "Si", "Si", "Si", "Si", "Si", "Si", "Si", "Si", "Si", "Si", "Si", "Si", "Si", "Si", "Si", "Si", "Si", "Si", "Si", "Si", "Si", "Si", "Si", "Si", "Si", "Si", "Si", "Si", "Si", "Si", "Si", "Si", "Si", "Si", "Si", "Si", "Si", "Si", "Si", "Si", "Si", "Si", "Si", "Si", "Si", "Si", "Si", "Si", "Si", "Si", "Si", "Si", "Si", "Si", "Si", "Si", "Si", "Si", "Si", "Si", "Si", "Si", "Si", "Si", "Si", "Si", "Si", "Si", "Si", "Si", "Si", "Si", "Y", "Y", "Y", "Si", "Si", "Si", "Si", "Y", "Y", "Y", "Mg", "Mg", "Mg", "Mg", "Mg", "Mg", "Si", "Y", "Y", "Y", "Y", "Y", "Y", "Mg", "Mg", "Mg", "Mg", "Mg", "Mg", "Y", "Y", "Y", "Y", "Y", "Y"], "cartesian_positions_angstrom": [[-6.971, 0.926, -15.071], [-9.661, 3.778, -14.752], [-4.245, 3.246, -14.565], [-12.043, 1.012, -14.479], [-14.668, 3.448, -14.32], [-1.951, 0.441, -14.339], [-6.908, 3.355, -13.404], [-9.162, 1.079, -13.015], [-14.628, 0.719, -12.433], [-4.948, 0.457, -12.725], [-11.93, 3.762, -12.42], [-1.983, 3.1, -12.29], [-9.094, 3.794, -12.057], [-4.845, 3.086, -11.73], [-14.617, 3.439, -11.347], [-11.805, 1.001, -11.347], [-1.968, 0.403, -11.22], [-7.346, 5.228, -11.287], [-10.253, 2.543, -10.397], [-3.606, 4.411, -10.254], [-13.655, 1.728, -9.949], [-0.029, 5.18, -9.891], [-7.3, 2.509, -10.13], [-9.729, 5.309, -9.545], [-3.937, 1.586, -9.347], [-6.728, 5.427, -9.07], [-9.707, 2.639, -7.809], [-13.468, 2.744, -7.79], [-15.427, 4.099, -7.764], [-3.8, 4.135, -7.738], [-1.893, 2.665, -7.753], [-11.579, 4.14, -7.772], [-5.782, 2.786, -7.577], [-7.736, 4.02, -7.505], [-13.459, 1.368, -5.824], [-9.642, 1.364, -5.789], [-5.739, 1.344, -5.745], [-1.889, 1.408, -5.779], [-11.553, -0.035, -5.787], [-7.709, 0.045, -5.697], [-3.8, 0.034, -5.785], [0.004, 0.009, -5.801], [-11.539, 4.08, -3.846], [-7.693, 4.08, -3.846], [-3.846, 4.08, -3.846], [0.0, 4.08, -3.846], [-9.616, 2.72, -3.846], [-5.77, 2.72, -3.846], [-1.923, 2.72, -3.846], [-13.462, 2.72, -3.846], [-9.616, 1.36, -1.923], [-5.77, 1.36, -1.923], [-1.923, 1.36, -1.923], [-13.462, 1.36, -1.923], [-7.693, 0.0, -1.923], [-3.846, 0.0, -1.923], [0.0, 0.0, -1.923], [-11.539, 0.0, -1.923], [-7.693, 4.08, 0.0], [-3.846, 4.08, 0.0], [0.0, 4.08, 0.0], [-11.539, 4.08, 0.0], [-5.77, 2.72, 0.0], [-1.923, 2.72, 0.0], [-13.462, 2.72, 0.0], [-9.616, 2.72, 0.0], [-5.77, 1.36, 1.923], [-1.923, 1.36, 1.923], [-13.462, 1.36, 1.923], [-9.616, 1.36, 1.923], [-3.846, 0.0, 1.923], [0.0, 0.0, 1.923], [-11.539, 0.0, 1.923], [-7.693, 0.0, 1.923], [-3.846, 4.08, 3.846], [0.0, 4.08, 3.846], [-11.539, 4.08, 3.846], [-7.693, 4.08, 3.846], [-1.923, 2.72, 3.846], [-13.462, 2.72, 3.846], [-9.616, 2.72, 3.846], [-5.77, 2.72, 3.846], [-1.91, 1.352, 5.762], [-13.466, 1.373, 5.775], [-9.637, 1.352, 5.762], [-5.773, 1.326, 5.747], [0.014, -0.001, 5.787], [-11.561, -0.002, 5.788], [-7.704, -0.006, 5.766], [-3.843, -0.005, 5.768], [-7.72, 4.023, 7.656], [-3.832, 4.026, 7.659], [-1.877, 2.732, 7.662], [-9.676, 2.731, 7.663], [-13.47, 2.715, 7.722], [-15.364, 4.107, 7.744], [-11.575, 4.107, 7.746], [-5.776, 2.61, 7.706], [-3.629, 0.043, 9.51], [-7.922, 0.036, 9.504], [-1.828, 1.463, 9.617], [-9.719, 1.461, 9.618], [-13.471, 1.466, 9.718], [-11.587, -0.032, 9.758], [-15.352, -0.038, 9.762], [-5.78, 1.26, 9.74], [-5.771, 3.943, 10.211], [-0.354, 2.834, 11.642], [-11.207, 2.836, 11.627], [-8.411, 4.146, 11.538], [-3.15, 4.148, 11.555], [-1.207, 0.061, 12.081], [-10.351, 0.062, 12.081], [-13.47, 0.196, 12.303], [-7.691, 1.464, 12.227], [-3.867, 1.467, 12.237], [-5.78, 4.304, 13.24], [-13.464, 3.105, 14.269], [-8.787, 3.977, 14.232], [-2.779, 3.974, 14.253], [-0.652, 1.008, 14.467], [-10.908, 1.04, 14.456], [-5.78, 1.312, 14.594], [-8.248, 1.168, 16.232], [-5.795, 3.847, 16.328], [-13.466, 0.72, 16.461], [-11.004, 3.659, 16.446], [-3.326, 1.169, 16.26], [-0.535, 3.613, 16.435], [-8.383, 3.886, 18.299], [-5.821, 1.174, 18.357], [-13.457, 3.438, 18.417], [-10.858, 0.96, 18.302], [-3.171, 3.899, 18.222], [-0.674, 0.883, 18.318], [-8.432, 1.164, 20.277], [-5.757, 3.932, 20.151], [-13.404, 0.761, 20.303], [-10.931, 3.676, 20.377], [-3.201, 1.162, 20.189], [-0.657, 3.582, 20.276]]}, "structure_relaxed_in_r2scan": {"lattice_angstrom": [[0.0, 5.44, 0.0], [-15.386, 0.0, 0.0], [3.768, -2.523, 36.706]], "species": ["Si", "Mg", "Mg", "Mg", "Mg", "Mg", "Mg", "Y", "Y", "Y", "Y", "Y", "Si", "Si", "Si", "Si", "Si", "Si", "Si", "Si", "Si", "Si", "Y", "Y", "Y", "Si", "Si", "Si", "Si", "Si", "Si", "Si", "Si", "Si", "Si", "Si", "Si", "Si", "Si", "Si", "Si", "Si", "Si", "Si", "Si", "Si", "Si", "Si", "Si", "Si", "Si", "Si", "Si", "Si", "Si", "Si", "Si", "Si", "Si", "Si", "Si", "Si", "Si", "Si", "Si", "Si", "Si", "Si", "Si", "Si", "Si", "Si", "Si", "Si", "Si", "Si", "Si", "Si", "Si", "Si", "Si", "Si", "Si", "Si", "Si", "Si", "Si", "Si", "Si", "Si", "Si", "Si", "Si", "Si", "Si", "Si", "Si", "Si", "Si", "Si", "Si", "Si", "Si", "Si", "Si", "Si", "Y", "Y", "Y", "Si", "Si", "Si", "Si", "Y", "Y", "Y", "Mg", "Mg", "Mg", "Mg", "Mg", "Mg", "Si", "Y", "Y", "Y", "Y", "Y", "Y", "Mg", "Mg", "Mg", "Mg", "Mg", "Mg", "Y", "Y", "Y", "Y", "Y", "Y"], "cartesian_positions_angstrom": [[-6.981, 0.969, -15.07], [-9.656, 3.802, -14.765], [-4.247, 3.245, -14.556], [-12.059, 1.035, -14.481], [-14.674, 3.466, -14.313], [-1.949, 0.43, -14.322], [-6.909, 3.322, -13.392], [-9.182, 1.098, -12.968], [-14.617, 0.747, -12.417], [-4.94, 0.424, -12.646], [-11.938, 3.793, -12.448], [-1.962, 3.092, -12.306], [-9.112, 3.803, -12.087], [-4.84, 3.086, -11.7], [-14.608, 3.447, -11.31], [-11.832, 1.02, -11.319], [-1.971, 0.404, -11.215], [-7.392, 5.21, -11.265], [-10.256, 2.53, -10.428], [-3.59, 4.398, -10.258], [-13.69, 1.696, -9.904], [-0.033, 5.19, -9.868], [-7.295, 2.516, -10.128], [-9.743, 5.292, -9.535], [-3.966, 1.552, -9.294], [-6.726, 5.439, -9.074], [-9.743, 2.624, -7.842], [-13.483, 2.734, -7.77], [-15.436, 4.097, -7.748], [-3.774, 4.102, -7.74], [-1.865, 2.629, -7.76], [-11.615, 4.14, -7.79], [-5.778, 2.821, -7.557], [-7.736, 4.021, -7.507], [-13.465, 1.363, -5.815], [-9.657, 1.372, -5.8], [-5.733, 1.339, -5.757], [-1.883, 1.407, -5.771], [-11.56, -0.044, -5.796], [-7.723, 0.051, -5.703], [-3.787, 0.028, -5.788], [0.003, 0.002, -5.793], [-11.539, 4.08, -3.846], [-7.693, 4.08, -3.846], [-3.846, 4.08, -3.846], [0.0, 4.08, -3.846], [-9.616, 2.72, -3.846], [-5.77, 2.72, -3.846], [-1.923, 2.72, -3.846], [-13.462, 2.72, -3.846], [-9.616, 1.36, -1.923], [-5.77, 1.36, -1.923], [-1.923, 1.36, -1.923], [-13.462, 1.36, -1.923], [-7.693, 0.0, -1.923], [-3.846, 0.0, -1.923], [0.0, 0.0, -1.923], [-11.539, 0.0, -1.923], [-7.693, 4.08, 0.0], [-3.846, 4.08, 0.0], [0.0, 4.08, 0.0], [-11.539, 4.08, 0.0], [-5.77, 2.72, 0.0], [-1.923, 2.72, 0.0], [-13.462, 2.72, 0.0], [-9.616, 2.72, 0.0], [-5.77, 1.36, 1.923], [-1.923, 1.36, 1.923], [-13.462, 1.36, 1.923], [-9.616, 1.36, 1.923], [-3.846, 0.0, 1.923], [0.0, 0.0, 1.923], [-11.539, 0.0, 1.923], [-7.693, 0.0, 1.923], [-3.846, 4.08, 3.846], [0.0, 4.08, 3.846], [-11.539, 4.08, 3.846], [-7.693, 4.08, 3.846], [-1.923, 2.72, 3.846], [-13.462, 2.72, 3.846], [-9.616, 2.72, 3.846], [-5.77, 2.72, 3.846], [-1.902, 1.361, 5.767], [-13.465, 1.375, 5.78], [-9.641, 1.359, 5.766], [-5.771, 1.331, 5.751], [0.016, -0.003, 5.78], [-11.56, -0.003, 5.78], [-7.705, -0.002, 5.775], [-3.837, -0.002, 5.776], [-7.725, 4.026, 7.665], [-3.819, 4.028, 7.668], [-1.867, 2.728, 7.68], [-9.679, 2.729, 7.678], [-13.466, 2.714, 7.729], [-15.352, 4.12, 7.737], [-11.581, 4.121, 7.736], [-5.771, 2.615, 7.711], [-3.619, 0.049, 9.513], [-7.927, 0.047, 9.508], [-1.811, 1.441, 9.638], [-9.736, 1.435, 9.632], [-13.469, 1.493, 9.745], [-11.607, -0.057, 9.768], [-15.33, -0.056, 9.77], [-5.772, 1.279, 9.753], [-5.771, 3.975, 10.226], [-0.369, 2.835, 11.665], [-11.187, 2.836, 11.641], [-8.408, 4.13, 11.545], [-3.146, 4.134, 11.572], [-1.212, 0.032, 12.117], [-10.333, 0.032, 12.126], [-13.462, 0.154, 12.279], [-7.66, 1.449, 12.158], [-3.886, 1.451, 12.161], [-5.771, 4.334, 13.248], [-13.47, 3.039, 14.252], [-8.761, 3.968, 14.234], [-2.791, 3.955, 14.268], [-0.648, 1.014, 14.476], [-10.908, 1.053, 14.464], [-5.772, 1.395, 14.531], [-8.239, 1.171, 16.227], [-5.786, 3.887, 16.371], [-13.465, 0.746, 16.502], [-11.001, 3.67, 16.413], [-3.322, 1.167, 16.281], [-0.534, 3.613, 16.443], [-8.421, 3.868, 18.298], [-5.828, 1.219, 18.36], [-13.437, 3.447, 18.415], [-10.848, 0.968, 18.28], [-3.149, 3.89, 18.238], [-0.664, 0.86, 18.318], [-8.439, 1.162, 20.262], [-5.795, 3.957, 20.111], [-13.392, 0.752, 20.273], [-10.929, 3.67, 20.382], [-3.19, 1.172, 20.146], [-0.612, 3.546, 20.261]]}}, {"contact_face": "(100)", "contact_strains_percent": [6.9, 0.8], "area_angstrom2": 62.8, "formula": "Mg12Si73Y19", "electron_barrier_eV": 0.33, "hole_barrier_eV": 0.78, "interface_energy_J_per_m2": -0.84, "rough_electron_barriers_at_the_semiconductors_upper_and_lower_faces_from_the_field_in_its_middle_eV": [0.16, 0.51], "depth_of_the_deepest_atom_whose_bonding_differs_from_the_bulks_angstrom": 3.7, "k_mesh": [6, 2, 1], "largest_force_eV_per_angstrom": 0.058, "relaxation_settled": true, "thickest_mixed_layer_angstrom": 3.5, "contact_atoms": 31, "contact_atoms_over_3.6_angstrom_from_the_semiconductors": 11, "structure_from_the_learned_potential": {"lattice_angstrom": [[0.0, 5.44, 0.0], [-11.539, 0.0, 0.0], [-2.787, -0.909, 36.52]], "species": ["Mg", "Mg", "Mg", "Mg", "Y", "Si", "Y", "Y", "Si", "Si", "Si", "Y", "Y", "Si", "Si", "Y", "Si", "Si", "Si", "Si", "Si", "Si", "Si", "Si", "Si", "Si", "Si", "Si", "Si", "Si", "Si", "Si", "Si", "Si", "Si", "Si", "Si", "Si", "Si", "Si", "Si", "Si", "Si", "Si", "Si", "Si", "Si", "Si", "Si", "Si", "Si", "Si", "Si", "Si", "Si", "Si", "Si", "Si", "Si", "Si", "Si", "Si", "Si", "Si", "Si", "Si", "Si", "Si", "Si", "Si", "Si", "Si", "Si", "Si", "Y", "Si", "Si", "Si", "Si", "Si", "Si", "Si", "Si", "Si", "Y", "Y", "Y", "Y", "Mg", "Mg", "Mg", "Mg", "Y", "Y", "Y", "Y", "Mg", "Mg", "Mg", "Mg", "Y", "Y", "Y", "Y"], "cartesian_positions_angstrom": [[-11.197, 3.929, -14.903], [-5.118, 4.023, -15.232], [-2.047, 1.295, -15.043], [-7.912, 1.14, -14.871], [-5.101, 1.343, -13.303], [-9.466, 2.658, -13.206], [-2.522, 4.065, -13.27], [-9.632, -0.065, -12.188], [-7.406, 3.96, -13.672], [-5.346, 4.048, -12.4], [-2.286, 1.4, -12.359], [-7.45, 2.682, -10.822], [-11.797, 2.645, -10.695], [-5.683, 0.199, -10.636], [-1.988, -0.137, -10.623], [-3.856, 2.77, -10.157], [-9.59, 1.317, -9.464], [-7.85, 5.248, -9.721], [-3.833, 0.172, -9.172], [0.197, -0.194, -9.694], [-1.915, 2.671, -7.864], [-9.604, 2.737, -7.61], [-5.765, 2.661, -7.862], [-7.655, 4.072, -7.685], [-11.554, 4.065, -7.666], [-3.843, 4.035, -7.484], [-1.907, 1.393, -5.84], [-9.607, 1.335, -5.737], [-5.779, 1.395, -5.836], [-0.005, 0.01, -5.764], [-7.675, 0.003, -5.768], [-3.846, 0.055, -5.696], [0.0, 4.08, -3.846], [-7.693, 4.08, -3.846], [-3.846, 4.08, -3.846], [-9.616, 2.72, -3.846], [-5.77, 2.72, -3.846], [-1.923, 2.72, -3.846], [-9.616, 1.36, -1.923], [-5.77, 1.36, -1.923], [-1.923, 1.36, -1.923], [-7.693, 0.0, -1.923], [-3.846, 0.0, -1.923], [0.0, 0.0, -1.923], [-7.693, 4.08, 0.0], [-3.846, 4.08, 0.0], [0.0, 4.08, 0.0], [-5.77, 2.72, 0.0], [-1.923, 2.72, 0.0], [-9.616, 2.72, 0.0], [-5.77, 1.36, 1.923], [-1.923, 1.36, 1.923], [-9.616, 1.36, 1.923], [-3.846, 0.0, 1.923], [0.0, 0.0, 1.923], [-7.693, 0.0, 1.923], [-3.846, 4.08, 3.846], [0.0, 4.08, 3.846], [-7.693, 4.08, 3.846], [-1.923, 2.72, 3.846], [-9.616, 2.72, 3.846], [-5.77, 2.72, 3.846], [-1.912, 1.329, 5.714], [-9.633, 1.385, 5.796], [-5.789, 1.35, 5.767], [0.019, 0.004, 5.8], [-7.715, 0.011, 5.749], [-3.864, 0.014, 5.788], [-1.788, 2.75, 7.516], [-7.7, 4.034, 7.62], [0.004, 4.139, 7.783], [-9.653, 2.715, 7.758], [-5.768, 2.678, 7.703], [-3.788, 4.017, 7.681], [-3.379, 1.402, 9.231], [-7.792, 5.281, 9.556], [-9.381, 1.568, 9.84], [-6.254, 1.584, 9.865], [-0.75, 4.824, 9.936], [-3.751, 4.173, 10.109], [-7.826, 3.112, 11.062], [-1.971, 3.068, 11.255], [-10.739, 0.408, 11.41], [-4.931, 0.237, 11.456], [-10.716, 3.111, 12.146], [-5.034, 2.926, 12.31], [-2.058, 0.395, 12.257], [-7.82, 0.205, 12.386], [-2.118, 3.108, 14.16], [-7.972, 2.972, 14.18], [-10.702, 0.357, 14.173], [-4.856, 0.255, 14.245], [-1.99, 0.349, 16.103], [-10.816, 3.045, 16.112], [-7.817, 0.293, 16.067], [-5.101, 3.012, 16.058], [-2.18, 3.048, 17.922], [-10.645, 0.286, 18.026], [-8.087, 3.054, 17.92], [-4.779, 0.317, 17.825], [-2.018, 0.304, 19.783], [-10.926, 2.978, 19.953], [-7.676, 0.357, 19.558], [-5.033, 3.06, 19.589]]}, "structure_relaxed_in_r2scan": {"lattice_angstrom": [[0.0, 5.44, 0.0], [-11.539, 0.0, 0.0], [-2.792, -0.913, 36.489]], "species": ["Mg", "Mg", "Mg", "Mg", "Y", "Si", "Y", "Y", "Si", "Si", "Si", "Y", "Y", "Si", "Si", "Y", "Si", "Si", "Si", "Si", "Si", "Si", "Si", "Si", "Si", "Si", "Si", "Si", "Si", "Si", "Si", "Si", "Si", "Si", "Si", "Si", "Si", "Si", "Si", "Si", "Si", "Si", "Si", "Si", "Si", "Si", "Si", "Si", "Si", "Si", "Si", "Si", "Si", "Si", "Si", "Si", "Si", "Si", "Si", "Si", "Si", "Si", "Si", "Si", "Si", "Si", "Si", "Si", "Si", "Si", "Si", "Si", "Si", "Si", "Y", "Si", "Si", "Si", "Si", "Si", "Si", "Si", "Si", "Si", "Y", "Y", "Y", "Y", "Mg", "Mg", "Mg", "Mg", "Y", "Y", "Y", "Y", "Mg", "Mg", "Mg", "Mg", "Y", "Y", "Y", "Y"], "cartesian_positions_angstrom": [[-11.147, 3.96, -14.958], [-5.082, 4.05, -15.227], [-2.077, 1.299, -15.06], [-7.926, 1.106, -14.905], [-5.125, 1.334, -13.308], [-9.424, 2.646, -13.277], [-2.474, 4.083, -13.254], [-9.611, -0.076, -12.203], [-7.385, 3.996, -13.661], [-5.324, 4.051, -12.391], [-2.337, 1.393, -12.354], [-7.431, 2.694, -10.789], [-11.883, 2.618, -10.61], [-5.666, 0.194, -10.619], [-2.006, -0.135, -10.609], [-3.861, 2.786, -10.137], [-9.599, 1.327, -9.476], [-7.839, 5.266, -9.703], [-3.822, 0.214, -9.112], [0.191, -0.199, -9.688], [-1.927, 2.657, -7.863], [-9.609, 2.739, -7.599], [-5.781, 2.652, -7.875], [-7.663, 4.072, -7.671], [-11.566, 4.057, -7.652], [-3.857, 4.015, -7.474], [-1.911, 1.396, -5.84], [-9.611, 1.334, -5.732], [-5.785, 1.398, -5.842], [-0.01, 0.013, -5.759], [-7.679, 0.007, -5.76], [-3.849, 0.057, -5.696], [0.0, 4.08, -3.846], [-7.693, 4.08, -3.846], [-3.846, 4.08, -3.846], [-9.616, 2.72, -3.846], [-5.77, 2.72, -3.846], [-1.923, 2.72, -3.846], [-9.616, 1.36, -1.923], [-5.77, 1.36, -1.923], [-1.923, 1.36, -1.923], [-7.693, 0.0, -1.923], [-3.846, 0.0, -1.923], [0.0, 0.0, -1.923], [-7.693, 4.08, 0.0], [-3.846, 4.08, 0.0], [0.0, 4.08, 0.0], [-5.77, 2.72, 0.0], [-1.923, 2.72, 0.0], [-9.616, 2.72, 0.0], [-5.77, 1.36, 1.923], [-1.923, 1.36, 1.923], [-9.616, 1.36, 1.923], [-3.846, 0.0, 1.923], [0.0, 0.0, 1.923], [-7.693, 0.0, 1.923], [-3.846, 4.08, 3.846], [0.0, 4.08, 3.846], [-7.693, 4.08, 3.846], [-1.923, 2.72, 3.846], [-9.616, 2.72, 3.846], [-5.77, 2.72, 3.846], [-1.912, 1.333, 5.711], [-9.638, 1.383, 5.799], [-5.783, 1.345, 5.773], [0.015, -0.002, 5.8], [-7.716, 0.01, 5.749], [-3.855, -0.004, 5.804], [-1.758, 2.707, 7.541], [-7.699, 4.045, 7.626], [0.0, 4.144, 7.785], [-9.648, 2.713, 7.766], [-5.768, 2.677, 7.702], [-3.761, 4.006, 7.722], [-3.442, 1.446, 9.232], [-7.787, 5.316, 9.554], [-9.386, 1.586, 9.87], [-6.281, 1.643, 9.909], [-0.781, 4.791, 9.949], [-3.691, 4.216, 10.154], [-7.837, 3.149, 11.062], [-1.939, 3.024, 11.247], [-10.81, 0.426, 11.4], [-4.927, 0.252, 11.494], [-10.715, 3.133, 12.176], [-5.064, 2.949, 12.312], [-2.089, 0.387, 12.307], [-7.854, 0.232, 12.376], [-2.099, 3.124, 14.189], [-7.97, 2.997, 14.203], [-10.711, 0.394, 14.189], [-4.882, 0.257, 14.259], [-2.002, 0.372, 16.077], [-10.787, 3.079, 16.081], [-7.801, 0.301, 16.001], [-5.05, 3.017, 16.033], [-2.128, 3.066, 17.922], [-10.671, 0.308, 17.955], [-8.033, 3.061, 17.852], [-4.815, 0.324, 17.817], [-2.021, 0.325, 19.759], [-10.862, 2.977, 19.941], [-7.72, 0.366, 19.53], [-5.035, 3.065, 19.591]]}}], "notes_on_the_results": {"notes": ["in all of its cells the two crystals have mixed, so the interface isn't abrupt: the barrier there is that of the mixed layer found, and not of the contact's own crystal and face, and the interface energy includes the heat of that reaction, as far as this thin cell and short search let it go", "the search could add or remove atoms at the chemical potentials given, as if from a reservoir, and the interface energy includes what that gained; had the two crystals been their only source, with pure elements left over, the same cells would give −0.77 J/m², or less if those elements reacted in turn"]}, "run_times": ["structure search with the learned potential PET-MAD, 5 runs (80 to 150 atoms): 233 to 561 s each on 16 vCPUs (AMD EPYC, Intel Xeon).", "r²SCAN relaxation in our DFT code, 3 runs (80 to 141 atoms): 37 to 151 s each on 16 vCPUs (AMD EPYC).", "r²SCAN single point in our DFT code (80 atoms): 205 s on 16 vCPUs (Intel Xeon).", "r²SCAN single point in our DFT code, 2 runs (104 to 141 atoms): 99 to 221 s each on 16 vCPUs (Intel Xeon)."]}